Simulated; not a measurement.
{"material": "HfO2 with Ge on 18.8% of the cation sites, stress-free", "series": ["Fluorite oxides with 6 Ge on cation sites, in a cell of 32 formula units, stress-free: the host changes", "HfO2 with 6 X on cation sites, in a cell of 32 formula units, stress-free: the element X changes", "HfO2 with n Ge on cation sites, in a cell of 32 formula units, stress-free: the number n changes"], "method": "Plane-wave PAW DFT in our DFT code, with static nuclei, in a neutral periodic cell of 32 formula units, Hf26Ge6O64. Structures were searched with the learned potential PET-MAD, which also proposed the steps, and relaxed on r²SCAN+rVV10's forces at the k-point (¼, ¼, ¼). Values in r²SCAN, PBEsol and LDA are each relaxed again in that functional, on its own lattice, and HSE06's are single points on the r²SCAN+rVV10 structures. Energies, gaps and charges are taken on four k-points that include Γ, after a search for lower electronic states, which also tries spin in the main method, and in the others if the gap is narrow. A gap is between the last filled and the first empty level there, a defect's included. The smooth cutoff is centred at 570 eV, or 510 eV in HSE06. The cell's edges are free and its angles held, but for the monoclinic phase's own. The polar phase's long axis is a, its polar and spacer layers alternate along b, and its polar axis is c. Space groups are those of the pure oxides. Each phase was tested for a plateau by relaxing its atoms further, towards 0.001 eV/Å, and then its cell if they moved, and any fall of over 0.5 meV per formula unit was kept. The cations are in one fixed quasi-random arrangement. Coordinations are Hoppe's effective ones, with their weighted bond lengths. The search for the tetragonal phase leans against forms in which Hf and Zr lose their eighth bond, and of two searches for a sevenfold phase, one that keeps it whole is preferred to one that half collapses. Two cells' levels are lined up by the mean electrostatic potential at their O atoms. There is no vibrational, surface or interface energy.", "known_errors": ["The checks against measurements give mean differences, for r²SCAN+rVV10 unless another method is named. Our marks were set beforehand. A value's is in brackets, and changes between compositions or stresses have to be within 50% of their size, with 80% going the right way.", "The polar phase's lattice constants, against measured ones of HfO2 with Ce, Y or Zr and of ZrO2: 0.6% off on 16 values (mark 1%). This met our marks.", "The HSE06 gap, against a film of Hf0.5Zr0.5O2: 6% too high on 1 value (mark 10%). This met our marks.", "The tetragonal phase's energy over the monoclinic's at 0 K, against the heats of that change in hot HfO2 and ZrO2: 28% too high on 2 values (mark 30%); the change is 98% off. This missed our marks.", "Whether the dopants with which one lab found a high remanent polarisation (Y, La, Sr, Ba, Nd, Sm and Er) favour polar over monoclinic HfO2, at 6.25%, more than those with a low one (Al, Ga, In, Mg, Co and Ni): 42 of 42 pairs go the right way. This met our marks. The order within either group wasn't tested.", "Which way HfO2's phases move with more Y, Sr, Ba, Mg or Ce, against experiment: 5 of 6 go the right way. This met our marks. The wrong one is Mg's.", "Other dopants weren't checked, nor the effects of vacancies or strain.", "VASP's r²SCAN+rVV10 differs by 6% on 23 energies (of 36 meV per formula unit on average).", "In undoped crystals, on 33 energies (of 47 meV per formula unit on average), the differences from the RPA are 6% for r²SCAN+rVV10, 33% for r²SCAN, 13% for PBEsol, 35% for LDA and 50% for HSE06.", "A doped cell's stress-free phases are searched twice, the second time harder. So a lower form may remain.", "Another quasi-random arrangement of the dopants changed 84 energies between phases by 24% on average, and 28 meV per formula unit at most."], "doubts": ["Some of these results are doubtful; see the notes after them."], "energy_over_the_monoclinic_phase_meV_per_formula_unit": {"antipolar orthorhombic (Pbca)": {"r²SCAN+rVV10": 106.9, "r²SCAN": 129.0, "PBEsol": 111.8, "LDA": 96.5, "HSE06": 142.6, "methods_agree_on_the_sign": "yes"}, "tetragonal (P4₂/nmc)": {"r²SCAN+rVV10": 8.7, "r²SCAN": 21.4, "PBEsol": 22.8, "LDA": 11.2, "HSE06": 28.1, "methods_agree_on_the_sign": "yes"}, "non-polar orthorhombic (Pbcn)": {"r²SCAN+rVV10": 26.4, "r²SCAN": 16.1, "PBEsol": 40.0, "HSE06": 11.9, "methods_agree_on_the_sign": "yes among these, but there is no value in LDA"}}, "lowest_of_these": {"r²SCAN+rVV10": "monoclinic", "r²SCAN": "monoclinic", "PBEsol": "monoclinic", "LDA": "monoclinic", "HSE06": "monoclinic"}, "r²SCAN+rVV10_over_the_polar_phase_in_two_other_quasi_random_arrangements_searched_once_meV_per_formula_unit": ["no polar phase was found", "no polar phase was found"], "phases": {"polar orthorhombic (Pca2₁)": {"search": "PET-MAD relaxed 27 starts, of which 0 kept this phase, and r²SCAN+rVV10 refined 2.", "not_found": "In r²SCAN+rVV10 it relaxed to a structure nearer to the Pbcn phase. It ended 0.13 Å rms from the pure Pbcn phase, with 0 atoms over 0.7 Å from its sites, and 2% of the way to the antipolar phase. That end lies at +26.4 meV per formula unit from the monoclinic phase."}, "monoclinic (P2₁/c)": {"search": "PET-MAD relaxed 67 starts, of which 67 kept this phase, and r²SCAN+rVV10 refined 5.", "r²SCAN+rVV10": {"a_b_c_A": [5.338, 5.048, 5.038], "angles_deg": [90.0, 90.0, 97.3], "volume_per_cation_site_A3": 33.66, "by_element": {"Ge": {"coordination": 5.0, "bond_A": 1.872, "bader_charge_e": 2.52}, "Hf": {"coordination": 6.3, "bond_A": 2.106, "bader_charge_e": 2.73}, "O": {"coordination": 2.9, "bond_A": 2.048, "bader_charge_e": -1.34}}}, "r²SCAN": {"a_b_c_A": [5.357, 5.063, 5.053], "angles_deg": [90.0, 90.0, 97.5]}, "PBEsol": {"a_b_c_A": [5.329, 5.053, 5.056], "angles_deg": [90.0, 90.0, 97.8]}, "LDA": {"a_b_c_A": [5.274, 5.009, 5.015], "angles_deg": [90.0, 90.0, 97.8]}, "gap_eV": {"r²SCAN+rVV10": 4.14, "r²SCAN": 4.14, "PBEsol": 3.42, "LDA": 3.44, "HSE06": 5.31}}, "antipolar orthorhombic (Pbca)": {"search": "PET-MAD relaxed 51 starts, of which 49 kept this phase, and r²SCAN+rVV10 refined 2.", "r²SCAN+rVV10": {"a_b_c_A": [5.166, 4.959, 5.023], "volume_per_cation_site_A3": 32.17, "by_element": {"Ge": {"coordination": 5.1, "bond_A": 1.898, "bader_charge_e": 2.5}, "Hf": {"coordination": 6.7, "bond_A": 2.123, "bader_charge_e": 2.73}, "O": {"coordination": 3.1, "bond_A": 2.069, "bader_charge_e": -1.34}}}, "r²SCAN": {"a_b_c_A": [5.181, 4.979, 5.039]}, "PBEsol": {"a_b_c_A": [5.169, 4.959, 5.023]}, "LDA": {"a_b_c_A": [5.124, 4.915, 4.978]}, "gap_eV": {"r²SCAN+rVV10": 3.81, "r²SCAN": 3.81, "PBEsol": 3.09, "LDA": 3.19, "HSE06": 4.96}}, "tetragonal (P4₂/nmc)": {"search": "PET-MAD relaxed 67 starts, of which 67 kept this phase, and r²SCAN+rVV10 refined 4.", "r²SCAN+rVV10": {"a_b_c_A": [5.247, 4.974, 5.02], "volume_per_cation_site_A3": 32.75, "by_element": {"Ge": {"coordination": 4.8, "bond_A": 1.851, "bader_charge_e": 2.52}, "Hf": {"coordination": 6.2, "bond_A": 2.11, "bader_charge_e": 2.73}, "O": {"coordination": 2.7, "bond_A": 2.036, "bader_charge_e": -1.35}}, "rms_shift_from_the_pure_phase_A": 0.35, "share_of_Hf_and_Zr_with_eight_bonds_of_those_that_vacancies_allow": 0.5}, "r²SCAN": {"a_b_c_A": [5.279, 4.982, 5.038]}, "PBEsol": {"a_b_c_A": [5.243, 4.979, 5.024]}, "LDA": {"a_b_c_A": [5.17, 4.943, 4.976]}, "gap_eV": {"r²SCAN+rVV10": 4.29, "r²SCAN": 4.35, "PBEsol": 3.54, "LDA": 3.54, "HSE06": 5.42}}, "non-polar orthorhombic (Pbcn)": {"search": "PET-MAD relaxed 51 starts, of which 51 kept this phase, and r²SCAN+rVV10 refined 2.", "r²SCAN+rVV10": {"a_b_c_A": [5.585, 4.832, 5.1], "volume_per_cation_site_A3": 34.41, "by_element": {"Ge": {"coordination": 5.8, "bond_A": 1.921, "bader_charge_e": 2.55}, "Hf": {"coordination": 5.8, "bond_A": 2.074, "bader_charge_e": 2.73}, "O": {"coordination": 2.8, "bond_A": 2.035, "bader_charge_e": -1.35}}}, "r²SCAN": {"a_b_c_A": [5.627, 4.828, 5.122]}, "PBEsol": {"a_b_c_A": [5.593, 4.839, 5.103]}, "gap_eV": {"r²SCAN+rVV10": 4.44, "r²SCAN": 4.36, "PBEsol": 3.7, "HSE06": 5.6}}}, "r²SCAN+rVV10_structure_of_the_polar_start's_end": {"cell_A": [[11.171, 0.0, 0.0], [0.0, 9.662, 0.0], [0.0, 0.0, 10.202]], "fractional_positions": {"Ge": "0.0417 0.0028 0.0197; 0.2111 0.4992 0.2711; 0.4636 0.2626 0.2812; 0.5455 0.4990 0.5164; 0.4602 0.7426 0.7619; 0.7099 0.4936 0.2758", "Hf": "0.0360 0.9986 0.5209; 0.9677 0.2455 0.2687; 0.9678 0.2439 0.7717; 0.0339 0.4992 0.0238; 0.0278 0.5023 0.5170; 0.9717 0.7537 0.2658; 0.9660 0.7601 0.7787; 0.2264 0.0029 0.2673; 0.2290 0.9963 0.7729; 0.2831 0.2594 0.0325; 0.2817 0.2567 0.5203; 0.2144 0.4996 0.7677; 0.2817 0.7444 0.0122; 0.2845 0.7372 0.5103; 0.5165 0.0011 0.0208; 0.5235 0.9961 0.5214; 0.4700 0.2560 0.7693; 0.5369 0.4979 0.0203; 0.4696 0.7390 0.2650; 0.7067 0.0075 0.2686; 0.7097 0.9934 0.7743; 0.7819 0.2498 0.0198; 0.7787 0.2478 0.5217; 0.7187 0.5095 0.7647; 0.7787 0.7550 0.0323; 0.7811 0.7469 0.5126", "O": "0.1719 0.1125 0.1045; 0.0831 0.1187 0.3615; 0.1759 0.1160 0.6152; 0.0707 0.1048 0.8673; 0.0833 0.3861 0.1877; 0.1846 0.3988 0.4245; 0.0756 0.3817 0.6755; 0.1733 0.3839 0.9300; 0.1853 0.6048 0.1177; 0.0798 0.6105 0.3510; 0.1714 0.6150 0.6073; 0.0802 0.6217 0.8668; 0.0719 0.8966 0.1718; 0.1762 0.8816 0.4232; 0.0802 0.8843 0.6824; 0.1710 0.8896 0.9358; 0.4296 0.1546 0.1281; 0.3325 0.1477 0.3574; 0.4167 0.1295 0.6180; 0.3295 0.1333 0.8755; 0.3237 0.3763 0.1993; 0.4418 0.3666 0.4386; 0.3253 0.3640 0.6841; 0.4229 0.3690 0.9336; 0.4289 0.6394 0.0968; 0.3185 0.6263 0.3423; 0.4374 0.6272 0.5978; 0.3302 0.6392 0.8422; 0.3328 0.8730 0.1627; 0.4186 0.8635 0.4179; 0.3310 0.8508 0.6756; 0.4243 0.8587 0.9104; 0.6712 0.1129 0.1019; 0.5658 0.1282 0.3575; 0.6668 0.1087 0.6094; 0.5698 0.1135 0.8608; 0.5703 0.3811 0.1942; 0.6824 0.3953 0.4282; 0.5742 0.3891 0.6651; 0.6725 0.3866 0.9231; 0.6792 0.6030 0.1257; 0.5744 0.6024 0.3623; 0.6722 0.6076 0.5964; 0.5668 0.6220 0.8491; 0.5734 0.8817 0.1773; 0.6684 0.8874 0.4316; 0.5646 0.8700 0.6848; 0.6695 0.8867 0.9393; 0.9325 0.1307 0.0992; 0.8260 0.1313 0.3588; 0.9227 0.1310 0.6088; 0.8178 0.1387 0.8540; 0.8165 0.3701 0.1898; 0.9294 0.3546 0.4346; 0.8242 0.3637 0.6823; 0.9248 0.3660 0.9325; 0.9290 0.6420 0.1054; 0.8197 0.6208 0.3516; 0.9212 0.6339 0.6160; 0.8224 0.6441 0.8652; 0.8213 0.8651 0.1937; 0.9283 0.8560 0.4349; 0.8217 0.8622 0.6817; 0.9297 0.8795 0.9442"}}, "notes_on_the_results": {"doubts": ["The cell that is listed as the monoclinic phase is strongly distorted, and lies 25% of the way to the polar phase.", "The cell that is listed as tetragonal is so only on average. It has distorted with the cell's own period, and only 50% of the Hf and Zr that could have eight bonds keep them. An undistorted tetragonal phase would lie higher.", "In LDA, the Pbcn phase relaxed to a structure nearer to the polar phase. It ended 0.26 Å rms from the pure polar phase, with 4 atoms over 0.7 Å from its sites, and 31% of the way to the Pbcn phase."]}, "run_times": ["one phase's search with PET-MAD, and its r²SCAN+rVV10 relaxations in our DFT code, 15 runs (96 atoms): 203 to 694 s each on 4 vCPUs (AMD EPYC).", "one phase's search with PET-MAD, and its r²SCAN+rVV10 relaxations in our DFT code, 5 runs (96 atoms): 145 to 481 s each on 8 vCPUs (AMD EPYC).", "tighter r²SCAN+rVV10 relaxations of the phases in our DFT code, 12 runs (96 atoms): 77 to 196 s each on 8 vCPUs (Intel Xeon).", "r²SCAN+rVV10 single points in our DFT code, with a search for lower electronic states and Bader charges (96 atoms): 711 s on 8 vCPUs (AMD EPYC).", "the phases, bands and saddle relaxed again in r²SCAN, in our DFT code, with steps from PET-MAD (96 atoms): 330 s on 4 vCPUs (AMD EPYC).", "tighter r²SCAN relaxations of the phases in our DFT code (96 atoms): 334 s on 8 vCPUs (Intel Xeon).", "r²SCAN single points in our DFT code, with a search for lower electronic states (96 atoms): 236 s on 8 vCPUs (AMD EPYC).", "the phases, bands and saddle relaxed again in PBEsol, in our DFT code, with steps from PET-MAD (96 atoms): 222 s on 4 vCPUs (AMD EPYC).", "tighter PBEsol relaxations of the phases in our DFT code (96 atoms): 272 s on 8 vCPUs (Intel Xeon).", "PBEsol single points in our DFT code, with a search for lower electronic states (96 atoms): 60 s on 8 vCPUs (AMD EPYC).", "the phases, bands and saddle relaxed again in LDA, in our DFT code, with steps from PET-MAD (96 atoms): 381 s on 4 vCPUs (AMD EPYC).", "tighter LDA relaxations of the phases in our DFT code (96 atoms): 203 s on 8 vCPUs (Intel Xeon).", "LDA single points in our DFT code, with a search for lower electronic states (96 atoms): 50 s on 8 vCPUs (AMD EPYC).", "HSE06 single points in our DFT code, with a search for lower electronic states (96 atoms): 53 s on one H200."]}